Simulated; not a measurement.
{"formula": "KYMgBr6", "space_group": "P-31c", "property": "electric field gradients and quadrupole couplings", "method": {"name": "r²SCAN+rVV10", "program": "dft", "known_error": "In our tests on 74 crystals, 83 quadrupole couplings of various elements lay typically 10% from the measured ones, and within 25% four times in five, though small ones can be far off."}, "notes": ["The gradients are for atoms at rest. Vzz is the tensor's principal value of largest size. A coupling is the size of eQVzz/h, for the isotope's tabulated quadrupole moment Q (Stone, IAEA, INDC(NDS)-0833, 2021).", "The remaining notes are on the crystal's structure and ground state.", "The gap of a halide in r²SCAN+rVV10 is typically 25 to 35% too narrow, by our tests."], "structure": {"cell": {"a": 7.066, "c": 13.837}, "sites": [["K", "2b", 0, 0, 0], ["Y", "2c", "1/3", "2/3", 0.25], ["Mg", "2d", "2/3", "1/3", 0.25], ["Br", "12i", 0.0123, 0.3757, 0.6363]], "relaxed_in": "r²SCAN+rVV10", "starting_structure": "a calculated one from the Alexandria database"}, "values": {"sites": {"K": {"Vzz_1e21_V_per_m2": -0.32, "asymmetry": 0.0, "isotope": "39K", "quadrupole_coupling_size_MHz": 0.463, "highest_NQR_line_MHz": 0.232}, "Y": {"Vzz_1e21_V_per_m2": 0.61, "asymmetry": 0.0}, "Mg": {"Vzz_1e21_V_per_m2": -0.114, "asymmetry": 0.0, "isotope": "25Mg", "quadrupole_coupling_size_MHz": 0.547, "highest_NQR_line_MHz": 0.164}, "Br": {"Vzz_1e21_V_per_m2": -10.2, "asymmetry": 0.28, "Vzz_axis": "at 89° to its shortest bond (to Mg)", "isotope": "79Br", "quadrupole_coupling_size_MHz": 76.4, "highest_NQR_line_MHz": 38.7}}}, "ground_state": {"method": "r²SCAN+rVV10", "program": "dft", "energy_above_hull_meV_per_atom": 21, "magnetic_order": "none"}, "notes_on_the_results": {"notes": ["By Löwdin's projections, Br's p orbital along the axis of Vzz holds 1.91 electrons, and the two across it 1.84 each on average. These counts move charge from anions to cations, so they compare only between sites with like neighbours, and to about 0.03 electron. In our tests an imbalance of under 0.2 electron followed the gradient poorly."]}, "run_times": {"this_property": ["r²SCAN+rVV10 single point with electric field gradients (18 atoms, 75 k-points): 6 s on 16 vCPUs (AMD EPYC).", "r²SCAN+rVV10 single point (18 atoms, 75 k-points): 16 s on 16 vCPUs (Intel Xeon).", "Together these used 5.9 vCPU-minutes."]}}